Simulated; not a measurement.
{"formula": "Zr2RhPd", "space_group": "Amm2", "property": "orbital make-up of the electronic states", "method": {"name": "r²SCAN, with Löwdin's projections of the states", "program": "our DFT code", "known_error": "In our tests on 61 crystals, our DFT code and VASP agreed within 0.05 eV on a centre and 1 point on a share nine times in ten, but another choice of orbitals often changes a share by 10 to 60% of itself, and typically moves a centre by 0.1 eV, or by 0.3 for an early metal's d and 0.7 for a metal's p."}, "notes": ["Our DFT code projects the states on free atoms' orbitals, made orthogonal by Löwdin's method, and our own script averages over energy, so counts and shares are approximate.", "A shell's centre is the mean energy of the middle 80% of its filled states, over all its element's atoms, and its marks are the means around their 10% and 90% points. Its count includes its share of the bonds, so a formally empty shell has one too.", "Energies are from the Fermi level, and states are counted down to −12 eV, or −17 for Zr 4d. A shell may have gaps between its marks, so its centre is a mean and needn't be a level. Weight in a distant band can pull a mark far out, and the centre too.", "Densities of states are of both spins, and are converged to about 5%, except beside narrow peaks and in dips. Those at the Fermi level are averaged over about 0.1 eV, so beside a steep edge they take in its tail.", "The rest of the states lies in shells that aren't named, such as most elements' outer s, or in no orbital, as between the atoms. Most metals' empty p shells aren't projected on, so their neighbours' counts and shares take in part of that weight."], "structure": {"cell": {"a": 4.34, "b": 3.33, "c": 10.258}, "sites": [["Zr", "2a", 0, 0, 0], ["Zr", "2b", 0.5, 0, 0.2833], ["Rh", "2a", 0, 0, 0.7376], ["Pd", "2b", 0.5, 0, 0.5542]], "relaxed_in": "r²SCAN", "starting_structure": "a calculated one from the Open Quantum Materials Database"}, "values": {"filled_shells": {"Zr 4d": {"electrons_per_atom": 2.9, "centre_eV": -2.4, "lower_mark_eV": -4.7, "upper_mark_eV": -0.3}, "Rh 4d": {"electrons_per_atom": 8.3, "centre_eV": -2.9, "lower_mark_eV": -4.4, "upper_mark_eV": -1.7}, "Pd 4d": {"electrons_per_atom": 9.1, "centre_eV": -4.04, "lower_mark_eV": -4.9, "upper_mark_eV": -2.4}}, "states_at_the_fermi_level_per_eV_per_atom": 0.77, "mean_states_per_eV_per_atom_in_ranges_from_the_fermi_level": {"−1.5 to 0 eV": 0.59, "−0.3 to 0 eV": 0.78, "0 to 0.3 eV": 0.61, "0 to 1.5 eV": 0.83}, "shares_at_the_fermi_level_percent": {"Zr 4d": 67, "Rh 4d": 9, "Pd 4d": 4, "the rest": 19}, "states_at_the_fermi_level_per_eV_per_atom_of_its_element": {"Zr 4d": 1.04, "Rh 4d": 0.28, "Pd 4d": 0.13}}, "ground_state": {"method": "r²SCAN", "program": "our DFT code", "energy_above_hull_meV_per_atom": 0, "magnetic_order": "none"}, "notes_on_the_results": {"notes": ["Within 1.5 eV of the Fermi level the density of states, per eV and atom and averaged over about 0.1 eV, is highest (1.23) at the upper end of that range. Within 1.5 eV of the Fermi level it is lowest (0.31) at −1.35 eV."]}, "run_times": {"this_property": ["Our DFT code, r²SCAN single point with density of states (4 atoms, 968 k-points, 6,615-point k-mesh for the density of states): 21 s on 16 vCPUs (AMD EPYC)."]}}